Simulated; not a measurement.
{"formula": "Ge4Te3Se", "space_group": "R3m", "property": "band gap under pressure", "method": {"name": "r²SCAN+rVV10, from cells of slightly less and more volume with the shape and atoms relaxed, at 0 K", "program": "dft", "known_error": "In our tests of r²SCAN on nine mostly stiff crystals without moments, the gap's dE/d ln V was on average 1.0 eV from the measured one and its dE/dP 7 meV per GPa, though a soft crystal's error per GPa can be many times that."}, "notes": ["The remaining notes are on the crystal's structure and ground state.", "The ground state's two gaps alone don't show whether spin–orbit coupling has inverted the bands."], "caution": "Some of these results are doubtful; see the notes after them.", "structure": {"cell": {"a": 8.236, "c": 10.785}, "sites": [["Ge", "3a", 0, 0, 0], ["Ge", "9b", 0.1575, 0.8425, 0.3335], ["Te", "9b", 0.1664, 0.8336, 0.802], ["Se", "3a", 0, 0, 0.4559]], "relaxed_in": "r²SCAN+rVV10", "starting_structure": "an ordered model of a disordered alloy, made by putting other elements into a structure from the Materials Project or the Crystallography Open Database and relaxing it with the learned potential PET-OMat"}, "values": {"gap_slope_with_pressure_meV_per_GPa": null, "gap_slope_with_log_volume_eV": null, "least_direct_gap_slope_with_log_volume_eV": 3.28, "hydrostatic_bulk_modulus_GPa": 34.7}, "ground_state": {"method": "r²SCAN+rVV10", "program": "dft", "energy_above_hull_meV_per_atom": 47, "band_gap_eV": 0.33, "band_gap_with_spin_orbit_eV": 0.27, "magnetic_order": "none"}, "notes_on_the_results": {"notes": ["With 1% less and more volume (steps of 0.01 in ln V), and the shape and atoms relaxed, the pressure changes by +0.36 and −0.33 GPa, which is a bulk modulus of 34.7 GPa. Each 1% of volume changes a by 0.16% and c by 0.69%.", "The r²SCAN+rVV10 gap changes by −43 meV when squeezed and by +35 meV when stretched. Those make no single slope. The squeezed side alone gives a dE/d ln V of 4.30 eV and the stretched side 3.52, and neither counts as a result.", "The least direct gap changes by −33 meV when squeezed and by +33 meV when stretched, so its dE/d ln V is 3.28 eV and its dE/dP is −94.6 meV per GPa.", "Spin–orbit coupling may invert the bands, and these values, which leave it out, could then be far off.", "The remaining notes are on the crystal's structure and ground state.", "In r²SCAN+rVV10, a gap as narrow as this crystal's is often half the real one, or less."]}, "run_times": {"this_property": ["r²SCAN+rVV10 relaxation in a fixed cell, 7 runs (8 atoms, 196 k-points): from 6 s (1 step) to 14 s (5 steps) on 16 vCPUs (AMD EPYC), summing to 57 s.", "r²SCAN+rVV10 single point with band energies, 3 runs (8 atoms, 108 k-points, bands at 28 k-points): 13 to 14 s each on 4 vCPUs (AMD EPYC), summing to 40 s.", "Together these used 18 vCPU-minutes."]}}